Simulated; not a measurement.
{"formula": "C12H15F3N4O2Sn", "space_group": "P-1", "property": "orbital make-up of the electronic states", "method": {"name": "r²SCAN+rVV10, with Löwdin's projections of the states", "program": "our DFT code", "known_error": "In our tests on 61 crystals, our DFT code and VASP agreed within 0.05 eV on a centre and 1 point on a share nine times in ten, but another choice of orbitals often changes a share by 10 to 60% of itself, and typically moves a centre by 0.1 eV, or by 0.3 for an early metal's d and 0.7 for a metal's p."}, "notes": ["Our DFT code projects the states on free atoms' orbitals, made orthogonal by Löwdin's method, and our own script averages over energy, so counts and shares are approximate.", "A shell's centre is the mean energy of the middle 80% of its filled states, over all its element's atoms, and its marks are the means around their 10% and 90% points. Its count includes its share of the bonds, so a formally empty shell has one too.", "What a shell has below the lowest energy that is counted, as in the 2s bands of N, O and F, is left out, so its count can be short.", "Energies are from the valence-band top, and states are counted down to −12 eV, or −17 for Sn 5s. A shell may have gaps between its marks, so its centre is a mean and needn't be a level. Weight in a distant band can pull a mark far out, and the centre too.", "The shares of the highest filled and the lowest empty state are means over any states that are degenerate with them. Those within 0.3 eV can differ, since a flatter band nearby can outweigh that state.", "The rest of the states lies in shells that aren't named, such as most elements' outer s, or in no orbital, as between the atoms.", "These states are calculated without spin–orbit coupling, which would split Sn 5p.", "The remaining notes are on the crystal's structure and ground state.", "In a crystal of molecules, the gap in r²SCAN+rVV10 was typically 35 to 45% narrower than by G₀W₀ in our tests."], "caution": "The crystal's structure or ground state is in some doubt; see the notes after the results.", "structure": {"cell": {"a": 8.039, "b": 8.331, "c": 11.594, "alpha": 108.24, "beta": 100.47, "gamma": 105.69}, "sites": [["Sn", "2i", 0.1371, 0.0166, 0.2298], ["C", "2i", 0.1331, 0.4026, 0.244], ["C", "2i", 0.204, 0.5197, 0.8588], ["C", "2i", 0.2039, 0.6914, 0.8474], ["C", "2i", 0.2329, 0.738, 0.4961], ["C", "2i", 0.2554, 0.5638, 0.4855], ["C", "2i", 0.2604, 0.344, 0.167], ["C", "2i", 0.2688, 0.9716, 0.8502], ["C", "2i", 0.3069, 0.3281, 0.5181], ["C", "2i", 0.3221, 0.5077, 0.5789], ["C", "2i", 0.3515, 0.2011, 0.5728], ["C", "2i", 0.3449, 0.8479, 0.873], ["C", "2i", 0.3594, 0.1602, 0.8661], ["O", "2i", 0.2549, 0.1792, 0.1404], ["O", "2i", 0.3608, 0.4561, 0.1405], ["N", "2i", 0.0504, 0.7223, 0.8088], ["N", "2i", 0.0886, 0.8932, 0.8108], ["N", "2i", 0.2055, 0.4211, 0.3738], ["N", "2i", 0.2369, 0.2772, 0.3931], ["H", "2i", 0.093, 0.7296, 0.4898], ["H", "2i", 0.1331, 0.5334, 0.2446], ["H", "2i", 0.1261, 0.4026, 0.771], ["H", "2i", 0.1466, 0.4999, 0.9339], ["H", "2i", 0.2304, 0.1205, 0.5867], ["H", "2i", 0.2678, 0.7819, 0.4215], ["H", "2i", 0.2771, 0.1977, 0.801], ["H", "2i", 0.32, 0.8411, 0.5876], ["H", "2i", 0.3425, 0.5227, 0.8826], ["H", "2i", 0.3774, 0.5892, 0.6789], ["H", "2i", 0.3795, 0.2528, 0.9623], ["H", "2i", 0.3989, 0.1092, 0.5088], ["H", "2i", 0.454, 0.2748, 0.6646], ["H", "2i", 0.4866, 0.8687, 0.9021], ["H", "2i", 0.4905, 0.1766, 0.8487], ["F", "2i", 0.0242, 0.9003, 0.3322], ["F", "2i", 0.0388, 0.8036, 0.0741], ["F", "2i", 0.3614, -0.0226, 0.2838]], "relaxed_in": "r²SCAN+rVV10", "starting_structure": "a measured one from the Crystallography Open Database"}, "values": {"filled_shells": {"Sn 5s": {"electrons_per_atom": 0.6, "centre_eV": -7.73, "lower_mark_eV": -9.6, "upper_mark_eV": -5.5}, "Sn 5p": {"electrons_per_atom": 0.9, "centre_eV": -5.06, "lower_mark_eV": -8.1, "upper_mark_eV": -3.3}, "C 2p": {"electrons_per_atom": 2.8, "centre_eV": -4.54, "lower_mark_eV": -8.6, "upper_mark_eV": -1.0}, "O 2p": {"electrons_per_atom": 4.7, "centre_eV": -3.26, "lower_mark_eV": -7.5, "upper_mark_eV": -0.7}, "N 2p": {"electrons_per_atom": 3.2, "centre_eV": -5.09, "lower_mark_eV": -9.8, "upper_mark_eV": -0.5}, "H 1s": {"electrons_per_atom": 0.7, "centre_eV": -4.66, "lower_mark_eV": -8.7, "upper_mark_eV": -2.5}, "F 2p": {"electrons_per_atom": 5.6, "centre_eV": -3.0, "lower_mark_eV": -4.9, "upper_mark_eV": -2.4}}, "shares_within_0.3_eV_of_the_valence_band_top_percent": {"C 2p": 49, "O 2p": 23, "N 2p": 22, "H 1s": 4, "the rest": 3}, "shares_within_0.3_eV_of_the_conduction_band_bottom_percent": {"C 2p": 50, "N 2p": 30, "H 1s": 7, "O 2p": 4, "Sn 5p": 2, "Sn 5s": 1, "F 2p": 1, "the rest": 6}, "shares_of_the_highest_filled_state_percent": {"C 2p": 46, "O 2p": 28, "N 2p": 19, "H 1s": 3, "the rest": 3}, "shares_of_the_lowest_empty_state_percent": {"C 2p": 46, "N 2p": 35, "H 1s": 8, "O 2p": 2, "Sn 5p": 2, "the rest": 6}}, "ground_state": {"method": "r²SCAN+rVV10", "program": "our DFT code", "energy_above_hull_meV_per_atom": 226, "magnetic_order": "none"}, "notes_on_the_results": {"notes": ["The remaining notes are on the crystal's structure and ground state.", "The crystal's relaxation moved far from the starting structure."]}, "run_times": {"this_property": ["Our DFT code, r²SCAN+rVV10 single point with density of states (74 atoms, 48 k-points, 384-point k-mesh for the density of states): 6.0 min on 16 vCPUs (Intel Xeon)."]}}